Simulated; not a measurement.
{"formula": "NdAlO3", "space_group": "Pm-3m", "property": "effective masses", "method": {"name": "r²SCAN without spin–orbit coupling or phonons, as the bare bands' conductivity masses, averaged over each edge's carriers at 300 K", "program": "Our DFT code and BoltzTraP2 26.3.1", "known_error": "We have no test with 4f electrons in the core, and in our tests against HSE06 with spin–orbit coupling, r²SCAN's mean masses were 8% off for the electrons of 12 semiconductors and 13% off for the holes of nine, which were mostly too light."}, "notes": ["The distance to the next band is the least at one k-point, among the states within 0.1 eV of the edge.", "Real 4f levels, which are left out, can lie within the gap, and then take the place of a band edge.", "The remaining notes are on the crystal's structure and ground state.", "A real form can lie above another if it is made at high pressure or temperature. DFT can also misrank two forms, as r²SCAN puts rutile above anatase, and hcp Co above bcc.", "Nd is calculated as trivalent, with its 4f electrons held in the core, so their moment and levels are left out. Its PAW file is pslibrary's, regenerated with an added f projector that was set by agreement with VASP.", "The gap in r²SCAN is usually too narrow, but the 4f levels that are left out, above all Pr's and Tb's, can really lie inside a wide gap, and make the real one narrower still."], "structure": {"cell": {"a": 3.746}, "sites": [["Nd", "1a", 0, 0, 0], ["Al", "1b", 0.5, 0.5, 0.5], ["O", "3c", 0, 0.5, 0.5]], "relaxed_in": "r²SCAN", "starting_structure": "a calculated one from the Materials Project"}, "values": {"electron_mass_mₑ": 0.42, "electron_density_of_states_mass_mₑ": 0.66, "effective_density_of_conduction_states_at_300_K_per_cm3": 1.4e+19, "conduction_bottom_at": "Γ", "distance_to_the_next_conduction_band_eV": 0.0, "hole_mass_mₑ": 1.5, "hole_density_of_states_mass_mₑ": 3.0, "effective_density_of_valence_states_at_300_K_per_cm3": 1.3e+20, "valence_top_at": "R", "distance_to_the_next_valence_band_eV": 0.0}, "ground_state": {"method": "r²SCAN", "program": "our DFT code", "energy_above_hull_meV_per_atom": 21, "magnetic_order_without_4f_moments": "none"}, "notes_on_the_results": {"notes": ["Two bands meet at the conduction bottom.", "Three bands meet at the valence top.", "The remaining notes are on the crystal's structure and ground state.", "The crystal lies 21 meV per atom above another structure of this formula, one from the Materials Project in space group R-3c."]}, "run_times": {"this_property": ["Our DFT code, r²SCAN single point with band energies, 6 runs (5 atoms, 256 k-points): from 5 s (bands at 56 k-points) to 10 s (bands at 320 k-points) on 4 vCPUs (AMD EPYC), summing to 41 s.", "BoltzTraP2, band interpolation and Boltzmann transport (5 atoms, 5 bands, 250 irreducible k-points): 46 s on 4 vCPUs (AMD EPYC).", "Together these used 5.8 vCPU-minutes."]}}